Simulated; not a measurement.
{"formula": "MgCd3Te4", "space_group": "P-43m", "property": "barrier to an ion's migration", "of": {"ion": "Te", "charge": -2, "mechanism": "vacancy", "path": "the easiest"}, "method": {"name": "r²SCAN+rVV10 in a supercell, on paths from nudged elastic bands in the learned potential PET-MAD", "program": "The DFT code, with UPET 0.3.1 and ASE 3.30 for the paths", "known_error": "For doubly charged ions in crystals without moments we have compared only four barriers with measurements, which plain r²SCAN missed by 0.1 to 0.3 eV, three of them too low."}, "notes": ["The values leave out spin–orbit coupling.", "The remaining notes are on the crystal's structure and ground state.", "The gap in r²SCAN+rVV10 is typically 20 to 30% too narrow, by our tests.", "With spin–orbit coupling a gap in r²SCAN+rVV10 is usually too narrow, so it needn't be nearer the real one than the gap without."], "structure": {"cell": {"a": 6.496}, "sites": [["Mg", "1a", 0, 0, 0], ["Cd", "3c", 0, 0.5, 0.5], ["Te", "4e", 0.2472, 0.2472, 0.2472]], "relaxed_in": "r²SCAN+rVV10", "starting_structure": "an ordered model of a disordered alloy, made by putting other elements into a structure from the Materials Project or the Crystallography Open Database and relaxing it with the learned potential PET-OMat"}, "values": {"barrier_eV": null}, "ground_state": {"method": "r²SCAN+rVV10", "program": "dft", "energy_above_hull_meV_per_atom": 2, "magnetic_order": "none"}, "notes_on_the_results": {"notes": ["No barrier is given, since with the charge of Te as a simple ion, the vacancy's supercell has no gap left, so either that isn't its charge or the supercell is too small.", "The search ran in the learned potential PET-MAD, in a supercell of 64 atoms that repeats every 13.0 Å, with the crystal's lattice held. The vacancy is made by removing Te²⁻, against a uniform background charge.", "Energies are counted from the vacancy's lowest form, and the potential's values, in the same supercell, are in brackets. Those come from structures that the potential relaxed and DFT didn't. The hop calculated in r²SCAN+rVV10 is one of 4.59 Å along ⟨110⟩, with its saddle at −1.11 eV (1.56).", "The potential's own energies, on structures that it relaxed and DFT didn't, give 1.56 eV in this supercell. DFT has no energy for the saddle that limits the path, and each figure that it has fails a check, so it may be far off, and doesn't count as a value.", "In the supercell the potential has 1.56 eV for the saddle that limits its own easiest path, and on the same structures, with no atom moved, a second potential, PET-OMat, has 1.59 eV."]}, "run_times": {"this_property": ["The learned potential PET-MAD, relaxations and nudged elastic bands for a vacancy's hops (63 atoms, at least 3 paths, minima and saddles relaxed again with 255 atoms): 8.4 min on 16 vCPUs (AMD EPYC).", "The learned potential PET-MAD, finite-difference Hessian to precondition DFT's steps, 2 runs (63 atoms): 42 to 43 s each on 4 vCPUs (AMD EPYC).", "r²SCAN+rVV10 single point, 4 runs (63 atoms, 1 k-point, charged cell): 16 to 21 s each on 16 vCPUs (AMD EPYC), summing to 75 s.", "Together these used 2.7 vCPU-hours."]}}